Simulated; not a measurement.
{"material": "NiAl(110) on YB-ended YB₂(11−21) (aluminium diboride structure)", "family": "metal films on borides", "design": {"metal": "NiAl(110)", "substrate": "YB2(11-21):YB"}, "interface": "NiAl(110) on YB-ended YB₂(11−21) (aluminium diboride structure)", "metal_structure": "caesium chloride", "model": "A clean film on a clean face, at 0 K. It is strained to a common cell with at least six of its atoms to a layer, and never to a smaller one or a multiple of that, even where the two lattices match, so it usually meets the face at many different sites. The work of adhesion is the work to part them, or twice the metal's surface energy if that is less. The contact angle follows from it by the Young–Dupré equation.", "method": "r²SCAN+rVV10 with PAW at 450 eV, in the DFT code. The learned potential PET-MAD searched for the face's reconstruction and the film's placing, and DFT relaxed the lowest that it found, with the ceramic's lower half held and the film's outer layers rigid. There is no dipole correction. Each material's crystal and surface energy, and an insulator's band edges, were calculated once beforehand, and aren't among this design's timed runs.", "check_against_measurements": {"summary": "The work of adhesion was compared with published wetting, mostly read at second hand (Samsonov 1973, Passerone 2006 and 2007, and others). Nearly all is of liquid drops, whose works were divided by 0.78, the median ratio of the liquids' measured tensions to the calculated surface energies. On 18 pairs, changes were 1.21 J/m² off, against 1.36 for predicting none. All 18 were calculated to wet fully, though 13 were measured at over 90°, perhaps on oxidised faces. Each value is then twice the metal's surface energy, whatever the substrate. With one disputed pair, Cu on TiB₂, the method is no better than predicting no change. The height is unchecked. Those pairs are all on TiB₂, ZrB₂ and HfB₂, so the other borides are unchecked, as are films of Sb, Bi and compounds.", "properties": {"work of adhesion": {"bar": "missed, with an error in a change of 1.21 J/m² where at most 0.45 was allowed, and 55% of signs right where 80% were needed", "least_change_taken_as_resolved": "1.3 J/m²"}}}, "warnings": ["This face's ending names its highest atoms, or an ionic crystal's highest cation, which needn't make up its whole outer plane.", "The film is perfectly ordered, and none of its elements is let gather at a face. Its contact angle is only formal."], "work_of_adhesion_J_per_m2": 2.98, "work_to_part_J_per_m2": 2.98, "work_to_part_before_sides_relax_J_per_m2": 4.26, "work_to_part_by_PET_MAD_J_per_m2": 2.62, "given_back_as_sides_relax_J_per_m2": {"film": 0.42, "ceramic": 0.86}, "contact_angle_degrees": 60, "metal_surface_energy_J_per_m2": 2.0, "ceramic_surface_energy_mean_of_both_faces_J_per_m2": 2.2, "first_layer_above_highest_ceramic_atom_angstrom": 1.44, "first_layer_to_nearest_ceramic_atom": {"Al–Y": {"least_angstrom": 2.86, "mean_angstrom": 3.03, "film_atoms": 6, "film_atoms_near_the_least": 5, "near_means_within_angstrom": 0.35}, "Al–B": {"least_angstrom": 2.18, "mean_angstrom": 2.29, "film_atoms": 6, "film_atoms_near_the_least": 6, "near_means_within_angstrom": 0.35}, "Ni–Y": {"least_angstrom": 2.74, "mean_angstrom": 2.88, "film_atoms": 6, "film_atoms_near_the_least": 5, "near_means_within_angstrom": 0.35}, "Ni–B": {"least_angstrom": 2.04, "mean_angstrom": 2.18, "film_atoms": 6, "film_atoms_near_the_least": 6, "near_means_within_angstrom": 0.35}}, "in_the_top_angstrom_of_a_cell_of_the_bare_face": "2 B and 1 Y", "area_angstrom2": 71.8, "film_principal_strains": [0.038, -0.0014], "angle_as_laid_between_film_shortest_in_plane_bond_and_face_shortest_repeat_degrees": 0.0, "k_mesh": [5, 2, 1], "crystals": ["YB₂ is indexed in P6/mmm, with a = 3.294 Å, c = 3.857 Å, as DFT relaxed it. It started from the Crystallography Open Database's entry 1510853, which PET-MAD relaxed first.", "NiAl is indexed in Pm-3m, with a = 2.857 Å, as DFT relaxed it. It started from the Crystallography Open Database's entry 9008802, which PET-MAD relaxed first."], "structure_relaxed_by_PET_MAD": {"cell_angstrom": [[1.863, 4.718, 0.0], [-13.355, 4.718, 0.0], [0.0, 0.0, 26.963]], "elements": ["Y", "Y", "Y", "B", "B", "B", "B", "B", "B", "Y", "Y", "Y", "B", "B", "B", "B", "B", "B", "Y", "Y", "Y", "B", "B", "B", "B", "B", "B", "Y", "Y", "Y", "B", "B", "B", "B", "B", "B", "Y", "Y", "Y", "B", "B", "B", "B", "B", "B", "Y", "Y", "Y", "B", "B", "B", "B", "B", "B", "Al", "Al", "Al", "Al", "Al", "Al", "Ni", "Ni", "Ni", "Ni", "Ni", "Ni", "Al", "Al", "Al", "Al", "Al", "Al", "Ni", "Ni", "Ni", "Ni", "Ni", "Ni", "Al", "Al", "Al", "Al", "Al", "Al", "Ni", "Ni", "Ni", "Ni", "Ni", "Ni", "Al", "Al", "Al", "Al", "Al", "Al", "Ni", "Ni", "Ni", "Ni", "Ni", "Ni"], "positions_angstrom": [[-1.234, 2.607, 5.5], [-6.306, 2.607, 5.5], [-9.516, 7.325, 5.5], [0.433, 4.78, 6.445], [-4.639, 4.78, 6.445], [-9.712, 4.78, 6.445], [-3.678, 3.37, 6.446], [-8.751, 3.37, 6.446], [-11.96, 8.088, 6.446], [-2.147, 5.439, 6.98], [-7.219, 5.439, 6.98], [-12.292, 5.439, 6.98], [-1.477, 1.304, 7.788], [-4.687, 6.022, 7.788], [-9.759, 6.022, 7.788], [-2.546, 2.871, 7.791], [-7.619, 2.871, 7.791], [-10.828, 7.589, 7.791], [-0.023, 3.443, 8.577], [-5.096, 3.443, 8.577], [-8.306, 8.161, 8.577], [-2.536, 4.026, 9.304], [-7.609, 4.026, 9.304], [-10.818, 8.744, 9.304], [-0.397, 0.88, 9.304], [-3.606, 5.598, 9.304], [-8.679, 5.598, 9.304], [-2.933, 1.445, 10.043], [-6.129, 6.167, 10.028], [-11.194, 6.196, 10.038], [-1.52, 3.588, 10.809], [-6.56, 3.594, 10.793], [-9.764, 8.357, 10.831], [-0.405, 2.008, 10.797], [-5.485, 2.019, 10.768], [-8.653, 6.715, 10.816], [1.054, 4.148, 11.746], [-4.027, 4.124, 11.828], [-9.088, 4.198, 11.729], [-1.564, 4.786, 12.205], [-6.519, 4.781, 12.208], [-11.593, 4.9, 12.252], [-2.596, 5.735, 13.644], [-7.462, 5.33, 13.63], [-12.456, 5.886, 13.68], [-1.733, 2.061, 13.131], [-6.91, 2.239, 13.039], [-9.86, 7.076, 13.099], [0.65, 1.557, 12.09], [-2.604, 6.262, 12.072], [-7.565, 6.222, 12.145], [-1.322, 4.49, 13.869], [-5.893, 4.598, 13.963], [-10.964, 4.82, 13.928], [-13.189, 8.547, 15.355], [-10.573, 9.075, 15.456], [-13.991, 12.809, 15.556], [-19.873, 11.035, 15.474], [-16.707, 12.258, 15.333], [-20.784, 14.903, 15.427], [-12.181, 10.868, 15.594], [-11.482, 6.638, 15.336], [-14.956, 10.509, 15.445], [-18.958, 13.389, 15.342], [-17.519, 9.886, 15.099], [-21.784, 12.713, 15.429], [-13.621, 10.688, 17.493], [-10.793, 11.419, 17.484], [-16.454, 9.96, 17.428], [-20.314, 13.027, 17.432], [-17.431, 13.887, 17.43], [-23.2, 12.149, 17.427], [-11.758, 9.056, 17.516], [-22.289, 14.525, 17.457], [-14.512, 8.342, 17.51], [-18.317, 11.55, 17.334], [-15.523, 12.306, 17.442], [-21.24, 10.666, 17.42], [-13.139, 8.713, 19.442], [-10.293, 9.499, 19.442], [-14.123, 12.644, 19.442], [-19.817, 11.072, 19.442], [-16.97, 11.858, 19.442], [-20.8, 15.003, 19.442], [-12.208, 11.072, 19.442], [-11.224, 7.14, 19.442], [-15.055, 10.285, 19.442], [-18.885, 13.431, 19.442], [-17.901, 9.499, 19.442], [-21.732, 12.644, 19.442], [-13.631, 10.679, 21.463], [-10.784, 11.465, 21.463], [-16.478, 9.892, 21.463], [-20.308, 13.038, 21.463], [-17.462, 13.824, 21.463], [-23.155, 12.251, 21.463], [-11.716, 9.106, 21.463], [-22.224, 14.61, 21.463], [-14.563, 8.32, 21.463], [-18.393, 11.465, 21.463], [-15.546, 12.251, 21.463], [-21.24, 10.678, 21.463]]}, "structure_relaxed_by_DFT": {"cell_angstrom": [[1.863, 4.718, 0.0], [-13.355, 4.718, 0.0], [0.0, 0.0, 26.963]], "elements": ["Y", "Y", "Y", "B", "B", "B", "B", "B", "B", "Y", "Y", "Y", "B", "B", "B", "B", "B", "B", "Y", "Y", "Y", "B", "B", "B", "B", "B", "B", "Y", "Y", "Y", "B", "B", "B", "B", "B", "B", "Y", "Y", "Y", "B", "B", "B", "B", "B", "B", "Y", "Y", "Y", "B", "B", "B", "B", "B", "B", "Al", "Al", "Al", "Al", "Al", "Al", "Ni", "Ni", "Ni", "Ni", "Ni", "Ni", "Al", "Al", "Al", "Al", "Al", "Al", "Ni", "Ni", "Ni", "Ni", "Ni", "Ni", "Al", "Al", "Al", "Al", "Al", "Al", "Ni", "Ni", "Ni", "Ni", "Ni", "Ni", "Al", "Al", "Al", "Al", "Al", "Al", "Ni", "Ni", "Ni", "Ni", "Ni", "Ni"], "positions_angstrom": [[-1.234, 2.607, 5.5], [-6.306, 2.607, 5.5], [-9.516, 7.325, 5.5], [0.433, 4.78, 6.445], [-4.639, 4.78, 6.445], [-9.712, 4.78, 6.445], [-3.678, 3.37, 6.446], [-8.751, 3.37, 6.446], [-11.96, 8.088, 6.446], [-2.147, 5.439, 6.98], [-7.219, 5.439, 6.98], [-12.292, 5.439, 6.98], [-1.477, 1.304, 7.788], [-4.687, 6.022, 7.788], [-9.759, 6.022, 7.788], [-2.546, 2.871, 7.791], [-7.619, 2.871, 7.791], [-10.828, 7.589, 7.791], [-0.023, 3.443, 8.577], [-5.096, 3.443, 8.577], [-8.306, 8.161, 8.577], [-2.536, 4.026, 9.304], [-7.609, 4.026, 9.304], [-10.818, 8.744, 9.304], [-0.397, 0.88, 9.304], [-3.606, 5.598, 9.304], [-8.679, 5.598, 9.304], [-2.934, 1.443, 10.03], [-6.132, 6.173, 10.019], [-11.201, 6.196, 10.022], [-1.503, 3.585, 10.786], [-6.556, 3.585, 10.781], [-9.762, 8.341, 10.809], [-0.414, 2.009, 10.778], [-5.506, 2.015, 10.758], [-8.678, 6.705, 10.792], [1.048, 4.156, 11.726], [-4.024, 4.146, 11.819], [-9.094, 4.195, 11.73], [-1.57, 4.779, 12.193], [-6.524, 4.776, 12.188], [-11.602, 4.904, 12.242], [-2.611, 5.795, 13.637], [-7.478, 5.37, 13.607], [-12.515, 5.881, 13.696], [-1.747, 2.064, 13.086], [-6.918, 2.247, 13.018], [-9.881, 7.075, 13.074], [0.679, 1.57, 12.082], [-2.575, 6.291, 12.054], [-7.571, 6.223, 12.114], [-1.376, 4.502, 13.861], [-5.921, 4.623, 13.944], [-10.978, 4.828, 13.901], [-13.219, 8.535, 15.338], [-10.579, 9.042, 15.43], [-14.009, 12.777, 15.532], [-19.854, 11.033, 15.465], [-16.731, 12.243, 15.338], [-20.793, 14.88, 15.387], [-12.167, 10.83, 15.516], [-11.478, 6.624, 15.334], [-14.981, 10.496, 15.438], [-18.952, 13.376, 15.331], [-17.531, 9.884, 15.039], [-21.797, 12.681, 15.421], [-13.621, 10.667, 17.435], [-10.809, 11.396, 17.429], [-16.474, 9.937, 17.378], [-20.315, 13.014, 17.388], [-17.428, 13.883, 17.391], [-23.22, 12.108, 17.372], [-11.764, 9.032, 17.48], [-22.303, 14.485, 17.41], [-14.528, 8.326, 17.473], [-18.317, 11.546, 17.323], [-15.534, 12.268, 17.417], [-21.252, 10.655, 17.388], [-13.148, 8.694, 19.385], [-10.301, 9.481, 19.385], [-14.132, 12.626, 19.385], [-19.825, 11.053, 19.385], [-16.978, 11.84, 19.385], [-20.809, 14.985, 19.385], [-12.216, 11.053, 19.385], [-11.232, 7.122, 19.385], [-15.063, 10.267, 19.385], [-18.894, 13.412, 19.385], [-17.91, 9.481, 19.385], [-21.74, 12.626, 19.385], [-13.64, 10.66, 21.405], [-10.793, 11.447, 21.405], [-16.486, 9.874, 21.405], [-20.317, 13.019, 21.405], [-17.47, 13.806, 21.405], [-23.164, 12.233, 21.405], [-11.724, 9.088, 21.405], [-22.232, 14.592, 21.405], [-14.571, 8.301, 21.405], [-18.402, 11.447, 21.405], [-15.555, 12.233, 21.405], [-21.248, 10.66, 21.405]]}, "notes_on_the_results": {"warnings": ["The ceramic's top, from which the height is taken, is at its highest B, and 0.22 Å above the bare face's. Of the atoms in its outer 1 Å, 6 of 6 B have risen by 0.13 to 0.59 Å and 3 of 3 Y have sunk by 0.25 to 0.50 Å."]}, "run_times": ["search of a film's placings with PET-MAD (102 atoms): 94 s on 16 vCPUs (AMD EPYC).", "r²SCAN+rVV10 relaxation of a slab, 6 runs (48 to 102 atoms): 25 to 427 s each on 16 vCPUs (AMD EPYC, Intel Xeon)."]}